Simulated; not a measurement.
{"formula": "C10H24CdCl2N4S2", "space_group": "P-1", "property": "large polarons", "method": {"name": "r²SCAN+rVV10, by Fröhlich's model and Feynman's solution of it, from the band masses, the Born charges and the vibrations at Γ, with the response to a field in r²SCAN", "program": "dft", "known_error": "In our tests on six simple semiconductors and halides, the electrons' coupling lay within 20% of the value that follows from measurements in five (listed by Devreese, arXiv:cond-mat/0004497) and was half of it in CuCl (whose measured phonon we took from memory), and holes, edges of d or f bands and compounds of Pb, Bi or Po weren't tested."}, "notes": ["Masses are in electron masses, at the polar phonons' energy from each band edge, and α is the Fröhlich coupling. The model leaves out short-range forces, which can trap a carrier whatever its α.", "Here k is in the reciprocal vectors of the cell that is given.", "The remaining notes are on the crystal's structure and ground state.", "The gap in r²SCAN+rVV10 is typically 20 to 30% too narrow, by our tests."], "caution": "Some of these results are doubtful; see the notes after them.", "structure": {"cell": {"a": 5.901, "b": 8.599, "c": 9.826, "alpha": 107.09, "beta": 105.01, "gamma": 101.02}, "sites": [["N", "2i", 0.3918, 0.6754, 0.1653], ["N", "2i", 0.3901, 0.0439, 0.1572], ["H", "2i", 0.1482, 0.5533, 0.3294], ["H", "2i", 0.1703, 0.1199, 0.6348], ["H", "2i", 0.1872, 0.7744, 0.3773], ["H", "2i", 0.253, 0.4455, 0.7252], ["H", "2i", 0.2403, 0.1131, 0.4686], ["H", "2i", 0.2831, 0.5526, 0.1001], ["H", "2i", 0.292, 0.4288, 0.55], ["H", "2i", 0.2874, 0.7561, 0.1518], ["H", "2i", 0.3495, 0.698, 0.509], ["H", "2i", 0.4037, 0.0311, 0.5962], ["H", "2i", 0.4663, 0.2997, 0.8763], ["H", "2i", 0.4759, 0.4283, 0.2789], ["Cd", "1a", 0, 0, 0], ["C", "2i", 0.2812, 0.679, 0.3893], ["C", "2i", 0.3186, 0.1313, 0.5877], ["C", "2i", 0.3875, 0.4471, 0.6671], ["C", "2i", 0.3999, 0.8919, 0.8137], ["C", "2i", 0.5059, 0.3054, 0.6705], ["S", "2i", 0.1078, 0.8014, 0.7656], ["Cl", "2i", 0.1496, 0.28, 0.9471]], "relaxed_in": "r²SCAN+rVV10", "starting_structure": "a measured one from the Crystallography Open Database"}, "values": {"electron_frohlich_coupling": 7.45, "electron_polaron_binding_meV": null, "electron_polaron_mass_m_e": null, "hole_frohlich_coupling": 9.97, "hole_polaron_binding_meV": null, "hole_polaron_mass_m_e": null, "mean_longitudinal_polar_phonon_meV": 26}, "ground_state": {"method": "r²SCAN+rVV10", "program": "dft", "energy_above_hull_meV_per_atom": 109, "magnetic_order": "none"}, "notes_on_the_results": {"notes": ["ε∞ is 2.72 and ε₀ is 4.76, and 1/ε∞ − 1/ε₀, as a mean over directions, is 0.154. The longitudinal polar modes that screen most lie between 14 and 41 meV.", "Electrons, at Γ: the conductivity mass is 2.7, and α uses ⟨√m⟩² = 4.3. Summed over the polar modes, α is 7.45, and with a mean phonon of 26 meV the length √(ħ/2mω) is 5.9 Å. The polaron is bound by 225 meV, and its mass is 220. With the band's anisotropy, the coupling adds to the polaron's mass, to first order, as α = 11.72 would in a round band. By direction and band, the masses run from about 1.1 to 83 or more, so one mass stands for them only roughly. The polaron's binding and mass count as no value, since so strongly coupled a carrier may well trap itself and hop, which a large polaron's model doesn't describe.", "Holes, at the zone-boundary point k = (0, 0.5, 0): the conductivity mass is 4.7, and α uses ⟨√m⟩² = 6.7. Summed over the polar modes, α is 9.97, and with a mean phonon of 26 meV the length √(ħ/2mω) is 4.7 Å. The polaron is bound by 345 meV, and its mass is 1300. With the band's anisotropy, the coupling adds to the polaron's mass, to first order, as α = 15.38 would in a round band. By direction and band, the masses run from about 1.7 to 150 or more, so one mass stands for them only roughly. The polaron's binding and mass count as no value, since so strongly coupled a carrier may well trap itself and hop, which a large polaron's model doesn't describe. Many carriers would lie further from the edge than the band was followed, so the conductivity mass and the polaron's mass are rough. Another valley at a point near k = (0.5, −0.5, 0), 0.10 eV further from the gap, is left out.", "Each band within 0.12 eV of an edge is calculated out to 0.4 Å⁻¹ from it, and interpolated smoothly between the calculated directions. The conductivity mass is from the carriers' mean squared speed in those bands, by Boltzmann's weights. Their kT is set to two fifths of the phonons' energy, so that a parabolic band's current would be carried at that energy.", "For the coupling and the range of masses, a band is taken as a parabola in each direction, which understates α and the polaron's mass where it flattens further out. Where it doesn't reach the phonons' energy, the parabola is fitted where it comes nearest to that, and is rough. In the coupling, a split-off band counts by its Boltzmann factor at 300 K, or is left out if it's over 0.04 eV away and flat in some direction. A polaron's mass is the conductivity mass times the factor that Feynman's whole solution gives for the ellipsoid that best fits its band.", "The lowest vibration at Γ, at 49 cm⁻¹, is too near zero to tell whether the crystal would distort.", "The remaining notes are on the crystal's structure and ground state.", "Its volume ends 5% smaller than in the measured structure from which it began. The calculation leaves out thermal and zero-point expansion."]}, "run_times": {"this_property": ["r²SCAN+rVV10 finite-difference Γ-point phonons with their ground state (43 atoms, 36 k-points): 31 min on 16 vCPUs (Intel Xeon).", "r²SCAN DFPT permittivity and Born charges with their ground state (43 atoms, 36 k-points, further k-points of its own for the field's response): 38 s on 16 vCPUs (Intel Xeon).", "r²SCAN+rVV10 single point with band energies, 5 runs (43 atoms, 36 k-points): from 6 s (bands at 22 k-points) to 51 s (bands at 189 k-points) on 16 vCPUs, summing to 2.0 min.", "r²SCAN+rVV10 single point with band energies (43 atoms, 36 k-points, bands at 190 k-points): 17 s on 16 vCPUs (Intel Xeon).", "Together these used 9.1 vCPU-hours."]}}